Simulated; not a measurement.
{"formula": "La3Zn3SbSi2O14", "space_group": "P321", "property": "Pockels effect", "method": {"name": "r²SCAN perturbation theory for χ⁽²⁾, the Raman tensors, the Born charges and the vibrations at Γ, in a clamped cell at 0 K and at low optical frequency", "program": "The DFT code, with our own scripts for combining those by Veithen, Gonze and Ghosez's formula", "known_error": "In our tests of χ⁽²⁾, from which the electrons' part follows, on 17 crystals with gaps over 1.5 eV in r²SCAN, a main entry was typically 15% from the one measured with infrared light and at worst 3 times it, in NaNO₂, and small entries were far rougher."}, "notes": ["The electrons' response keeps r²SCAN's own gap, which is about 4.1 eV on its k-mesh, though a mesh can miss the band edges. The electrons' part of r doesn't rest on the vibrations, and is given for its own best directions.", "r²SCAN can make the gap of an oxide of Zn far too narrow and the electrons' response too large, as in our tests it made ZnO's d₃₃ three times what Zu et al. (arXiv:2304.14532) measured.", "The values leave out spin–orbit coupling.", "The remaining notes are on the crystal's structure and ground state.", "The gap in r²SCAN is typically 20 to 30% too narrow, by our tests."], "structure": {"cell": {"a": 8.27, "c": 5.162}, "sites": [["La", "3e", 0.4244, 0, 0], ["Zn", "3f", 0.7575, 0, 0.5], ["Sb", "1a", 0, 0, 0], ["Si", "2d", "1/3", "2/3", 0.5578], ["O", "2d", "1/3", "2/3", 0.243], ["O", "6g", 0.0876, 0.2271, 0.2176], ["O", "6g", 0.1618, 0.682, 0.691]], "relaxed_in": "r²SCAN", "starting_structure": "a calculated one from the Open Quantum Materials Database"}, "values": {"largest_r_pm_per_V": null, "largest_n3r_pm_per_V": null, "largest_n3r_over_the_permittivity_along_the_field_pm_per_V": null, "largest_electrons_part_pm_per_V": 0.68, "refractive_indices_for_light_polarised": {"across c": 1.896, "along c": 1.887}}, "ground_state": {"method": "r²SCAN", "program": "dft", "energy_above_hull_meV_per_atom": 2, "magnetic_order": "none"}, "notes_on_the_results": {"notes": ["No r is given. A vibration at Γ is imaginary, at 47i cm⁻¹, so in r²SCAN the crystal would distort, unless zero-point motion or heat holds it. The ions' response is given only at a minimum. That vibration's kinetic energy is 76% O and 21% La. Moving the atoms along the vibration at 47i cm⁻¹ would lower the space group to P3."]}, "run_times": {"this_property": ["r²SCAN DFPT Raman tensors and χ⁽²⁾ with their ground state (23 atoms, 12 k-points, 36-point k-mesh for the density and further k-points of its own for the field's response): 2.3 min on 16 vCPUs (Intel Xeon).", "r²SCAN DFPT Γ-point phonons, permittivity and Born charges with their ground state (23 atoms, 36 k-points, further k-points of its own for the field's response): 66 s on 16 vCPUs (AMD EPYC).", "Together these used 54 vCPU-minutes."]}}